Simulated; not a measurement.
{"formula": "Ti2PtSi2", "space_group": "C2/m", "property": "relaxed structure and formation energy", "method": {"name": "r²SCAN", "program": "dft", "known_error": "On alloys and other crystals with few anions or none in our tests, it missed measured formation enthalpies by 0.05 eV per atom and volumes by 1.5% on average. Its competing phases and elements may have used any of our builds. Put on one zero, their energies agreed within 0.13 meV per atom in nine of ten, but about one magnetic run in fifty ended in another state."}, "notes": ["The values with spin–orbit coupling rest on a further run, with no atom moved. All the others leave it out.", "The hull is built from a list of measured and predicted phases of these elements, in the same method. Most of those were relaxed by a learned potential and then loosely by DFT, which in a few left the potential's cell as it was.", "In our tests the cohesive energies of 22 transition metals missed by 0.4 eV per atom on average, and a compound carries its elements' errors in proportion.", "The states at the Fermi level are averaged over about 0.1 eV.", "A label such as Ti1 counts that element's sites, in the structure's order.", "The formation energy is relative to ω-Ti (lower in r²SCAN than its usual form), fcc Pt and diamond Si."], "structure": {"cell": {"a": 9.886, "b": 3.81, "c": 9.062, "beta": 117.8}, "sites": [["Ti", "4i", 0.0176, 0, 0.1865], ["Ti", "4i", 0.1878, 0, 0.5989], ["Pt", "4i", 0.2887, 0, 0.1474], ["Si", "4i", 0.3697, 0, 0.9293], ["Si", "4i", 0.4641, 0, 0.6103]], "relaxed_in": "r²SCAN", "before_relaxation": {"source": "a guess, made by putting other elements into a known structure and scaling its cell", "space_group": "C2/m", "cell": {"a": 9.718, "b": 3.849, "c": 9.2, "beta": 117.77}, "sites": [["Ti", "4i", 0.0065, 0, 0.1776], ["Ti", "4i", 0.1863, 0, 0.6001], ["Pt", "4i", 0.2841, 0, 0.142], ["Si", "4i", 0.3589, 0, 0.9288], ["Si", "4i", 0.4736, 0, 0.6176]]}}, "values": {"formation_energy_eV_per_atom": -0.873, "energy_above_hull_meV_per_atom": 86, "cohesive_energy_eV_per_atom": 5.75, "band_gap_eV": 0.0, "states_at_fermi_level_per_eV_per_atom": 0.58, "unenhanced_sommerfeld_coefficient_mJ_per_K2_per_mol_of_atoms": 1.37, "density_g_per_cm3": 7.63, "volume_Å3_per_atom": 15.1, "magnetic_order": "none", "formation_energy_with_spin_orbit_eV_per_atom": -0.868, "band_gap_with_spin_orbit_eV": 0.0, "states_at_fermi_level_with_spin_orbit_per_eV_per_atom": 0.58, "dimensions_of_bonding": 3, "is_polar": false, "nearest_neighbours_Å": {"Si–Si": 2.28, "Pt–Si": 2.36, "Ti–Si": 2.6}, "neighbours": {"Ti1": "6 Si (2 at 2.60, 2 at 2.66 and 2 at 2.83 Å), 4 Pt (2 at 2.85, 1 at 2.86 and 1 at 3.13 Å) and 5 Ti at 3.23 to 3.40 Å", "Ti2": "6 Si (2 at 2.61, 2 at 2.68 and 2 at 2.96 Å), 2 Pt at 2.91 Å and 7 Ti at 3.23 to 3.40 Å", "Pt": "4 Si (2 at 2.36, 1 at 2.41 and 1 at 2.45 Å), 6 Ti at 2.85 to 3.13 Å and 2 Pt at 3.07 Å", "Si1": "1 Si at 2.28 Å, 3 Pt (2 at 2.36 and 1 at 2.45 Å) and 5 Ti (2 at 2.66, 1 at 2.68 and 2 at 2.83 Å)", "Si2": "1 Pt at 2.41 Å, 1 Si at 2.41 Å and 7 Ti at 2.60 to 2.96 Å"}, "lowest_mixture_of_other_formulas": [{"formula": "TiPtSi", "space_group": "Pnma", "share_of_atoms": 0.6, "formation_energy_eV_per_atom": -1.069, "structure_is_from": "the Materials Project"}, {"formula": "TiSi", "space_group": "Pnma", "share_of_atoms": 0.4, "formation_energy_eV_per_atom": -0.796, "structure_is_from": "the Materials Project"}], "energy_above_that_mixture_meV_per_atom": 86}, "notes_on_the_results": {"notes": ["DFT reaches this structure both by itself and after a learned potential has taken the relaxation's first steps. No distortion of lower symmetry was looked for, except any that an order of spins or orbitals brings, so the crystal may be unstable against one.", "Another structure of this formula, one from Alexandria in space group P4/mbm, lies 65 meV per atom below the crystal. That structure has a formation energy of −0.939 eV per atom and 14.7 Å³ per atom, and is listed with 10 atoms in its primitive cell. On its own mesh of k-points, that structure's gap is zero in r²SCAN.", "No lower state came from starting with parallel or opposed spins."]}, "run_times": {"relaxation_and_ground_state": ["The learned potential PET-MAD, first guess at the structure, which DFT may not use (10 atoms): 15 s on 4 vCPUs (Intel Xeon).", "r²SCAN single point, 3 runs (10 atoms): from 16 s (240 k-points, light settings) to 25 s (64 k-points, spin-polarised) on 4 vCPUs (Intel Xeon), summing to 65 s.", "r²SCAN single point, 9 runs: from 5 s to 17 s (both of those: 10 atoms, 240 k-points, spin-polarised, light settings) on 16 vCPUs, summing to 77 s.", "r²SCAN relaxation, 3 runs (10 atoms): from 10 s (288 k-points, 8 steps) to 19 s (120 k-points, spin-polarised, 6 steps) on 16 vCPUs, summing to 43 s.", "r²SCAN single point with band energies (10 atoms, 300 k-points, bands at 432 k-points): 66 s on 16 vCPUs (Intel Xeon).", "r²SCAN single point with density of states (10 atoms, 144 k-points, 1,152-point k-mesh for the density of states): 7 s on 16 vCPUs (AMD EPYC).", "r²SCAN+SOC single point with density of states (10 atoms, 144 k-points, 1,152-point k-mesh for the density of states): 54 s on 16 vCPUs (Intel Xeon).", "Together these used 71 vCPU-minutes."]}}